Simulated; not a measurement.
{"formula": "Co2Si", "space_group": "Pnma", "property": "relaxed structure and ground state", "method": {"name": "HSEsol", "program": "dft", "in_general": "The crystal is relaxed with density functional theory in a plane-wave PAW code, using HSEsol, a hybrid of PBEsol with a quarter of exact exchange at short range, with spin. DFT starts from a learned potential's guess (PET-MAD or PET-OMat) where that lies near the starting structure, and from the starting structure too where the guess goes far. A few collinear magnetic orders are tried wherever a moment survives, and the relaxation keeps the starting symmetry unless such an order lowers it. All this is at 0 K, for perfectly ordered crystals, without zero-point energy, spin–orbit coupling, a Hubbard U or long-range dispersion forces. Here r²SCAN relaxes each crystal first and searches its magnetic orders. HSEsol then relaxes it again on a coarser k-mesh, and its energy is corrected to the usual mesh by the change that r²SCAN shows between the two. In HSE06, where we tested it, that leaves an error of about 2 meV per atom in an insulator, and up to 20 in a metal. Where both functionals give a crystal no moments and a gap of over 0.15 eV, and r²SCAN shows that the coarser mesh displaces its structure, that is corrected in the same way.", "caveats": ["In a magnetic alloy or element, HSEsol has several states of the d orbitals, and one of lower symmetry may lie below this one. In our tests in HSE06 one did in four of eight such metals, by 0.04 to 0.21 eV per atom. Opposed spins can themselves lower the symmetry and reach such a state, so the difference between the two orders may be off by as much.", "The hcp Co that was compared keeps the crystal's symmetry. In our tests in HSE06, a state of its d orbitals with lower symmetry lay up to 0.11 eV per atom below that, though still above fcc Co.", "HSEsol keeps HSE06's screening length, which HSE06's authors chose partly by its agreement with 13 solids' measured band gaps."]}, "notes": ["In a magnetic alloy or element, HSEsol has several states of the d orbitals, and one of lower symmetry may lie below this one. In our tests in HSE06 one did in four of eight such metals, by 0.04 to 0.21 eV per atom. Opposed spins can themselves lower the symmetry and reach such a state, so the difference between the two orders may be off by as much.", "HSEsol began from r²SCAN's result, and ran on a coarser k-mesh. Its energy is corrected to the usual mesh by the change that r²SCAN shows between the two, which in a metal leaves it uncertain by 5 to 20 meV per atom.", "The hcp Co that was compared keeps the crystal's symmetry. In our tests in HSE06, a state of its d orbitals with lower symmetry lay up to 0.11 eV per atom below that, though still above fcc Co."], "caution": "Some of these results are doubtful; see the notes after them.", "values": {"volume_Å3_per_atom": 10.51, "density_g_per_cm3": 7.69, "formation_energy_eV_per_atom": -0.275, "band_gap_eV": 0.0, "magnetic_order": "antiferromagnetic", "net_spin_moment_μB_per_formula_unit": 0.0, "largest_atomic_spin_moment_μB": 1.56}, "structure": {"cell": {"a": 4.796, "b": 3.755, "c": 7.001}, "sites": [["Co", "4c", 0.038, 0.25, 0.2286], ["Co", "4c", 0.1711, 0.25, 0.5698], ["Si", "4c", 0.1933, 0.25, 0.9054]], "relaxed_in": "HSEsol", "starting_structure": "a measured one from the Crystallography Open Database", "before_relaxation": {"space_group": "Pnma", "cell": {"a": 4.918, "b": 3.738, "c": 7.109}, "sites": [["Co", "4c", 0.038, 0.25, 0.218], ["Co", "4c", 0.174, 0.25, 0.562], ["Si", "4c", 0.202, 0.25, 0.889]]}}, "measured": ["Measured at an unlisted temperature: a = 4.918 Å, b = 3.738 Å and c = 7.109 Å (Wyckoff, Crystal Structures, volume 1, 1963; COD 9009209). The relaxed volume is 3.5% smaller. In the measured cell, the relaxed fractional coordinates put every atom within 0.13 Å of its measured place."], "notes_on_the_results": {"notes": ["Relaxed Co₂Si: space group Pnma, 12 atoms in the primitive cell, 10.51 Å³ per atom, 7.69 g/cm³", "Neighbours: Co1 has 5 Si (2 at 2.37, 1 at 2.38 and 2 at 2.59 Å) and 8 Co at 2.42 to 2.73 Å. Co2 has 5 Si (3 at 2.30, 1 at 2.35 and 1 at 2.51 Å) and 8 Co at 2.47 to 2.73 Å. Si has 10 Co at 2.30 to 2.59 Å. The shortest Si–Si distance is 2.95 Å.", "Formation energy: −0.275 eV per atom, from ferromagnetic fcc Co (space group Fm-3m; HSEsol puts this form 172 meV per atom lower than hcp Co) and Si (space group Fd-3m).", "Magnetism: antiferromagnetic, with no net moment. Spins are parallel out to 2.47 Å, and opposed in half of the Co1–Co2 pairs at 2.55 Å and in half at 2.59 Å. The spins form (010) layers 1.9 Å apart, two up and two down. The moments within atomic spheres, whose radii are about 0.4 of each atom's shortest bond and so grow with it, are Co1 ±1.56, Co2 ±1.19 μB. r²SCAN searched the magnetic orders from 17 collinear starts, and its best with opposed spins was then relaxed in HSEsol, as were parallel spins. In HSEsol it lies 38 meV per Co below them, give or take 30 on these k-meshes. In r²SCAN itself, the best order with opposed spins lies 16.0 meV per Co above parallel spins.", "This order shifts atoms by up to 0.02 Å, which is averaged out in the structure above.", "r²SCAN had relaxed the crystal to 10.44 Å³ per atom.", "Band gap (HSEsol): none, so it is a metal."]}, "run_times": {"this_calculation": ["r²SCAN single point, 14 runs: from 7 s (12 atoms, 240 k-points, light settings) to 2.3 min (24 atoms, 360 k-points, spin-polarised) on 4 vCPUs, summing to 8.4 min.", "r²SCAN single point, 6 runs (spin-polarised): from 6 s (24 atoms, 54 k-points) to 26 s (24 atoms, 350 k-points) on 16 vCPUs, summing to 98 s.", "r²SCAN relaxation, 2 runs (spin-polarised): 15 s (12 atoms, 320 k-points, 7 steps) and 24 s (24 atoms, 150 k-points, 6 steps) on 16 vCPUs (AMD EPYC).", "r²SCAN relaxation (24 atoms, 160 k-points, spin-polarised, 6 steps): 5 s on one H100 GPU.", "r²SCAN relaxation (12 atoms, 320 k-points, 6 steps): 25 s on 4 vCPUs (Intel Xeon 6975P-C).", "r²SCAN single point, 3 runs (12 atoms, 240 k-points, spin-polarised, light settings): 17 to 57 s each on 16 vCPUs, summing to 2.1 min.", "r²SCAN single point, 5 runs (spin-polarised, light settings): from 48 s (12 atoms, 240 k-points) to 4.1 min (24 atoms, 120 k-points) on 4 vCPUs, summing to 9.6 min.", "r²SCAN single point (24 atoms, 144 k-points, spin-polarised, light settings): 2.1 min on one H100 GPU.", "r²SCAN relaxation (12 atoms, 320 k-points, spin-polarised, 8 steps): 34 min on 4 vCPUs (Intel Xeon 6975P-C).", "r²SCAN relaxation (12 atoms, 320 k-points, spin-polarised, 7 steps): 11 min on 16 vCPUs (AMD EPYC).", "HSEsol single point, 4 runs (12 atoms, 108 k-points, spin-polarised): 2.8 to 4.4 min each on 16 vCPUs, summing to 13 min.", "HSEsol single point, 2 runs (24 atoms, 54 k-points, spin-polarised): 8.0 to 11 min each on 32 vCPUs (AMD EPYC).", "HSEsol relaxation (24 atoms, 54 k-points, spin-polarised, 6 steps): 55 min on 32 vCPUs (AMD EPYC).", "HSEsol relaxation (12 atoms, 108 k-points, spin-polarised, 8 steps): 14 min on 16 vCPUs (AMD EPYC).", "Together these used 54 vCPU-hours and 2.2 min of an H100."]}}